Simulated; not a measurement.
{"material": "amorphous Fe₇₅B₂₀Zr₅", "nominal_atomic_percent": {"B": 20.0, "Fe": 75.0, "Zr": 5.0}, "how_its_cells_were_made": "The learned potential PET-OMat-S 1.0 cooled 4 melts of about 100 atoms (starting temperature 2400 to 2700 K) at 66 to 75 K/ps, with its pressure corrected to DFT's, to 45% of their starting temperature, and then to 300 K in a few ps. VASP, in r²SCAN at one k-point, with collinear spin from a ferromagnetic start, then relaxed each glass's atoms and volume at 0 K. So fast a quench leaves more disorder than a real glass has, and the composition may really crystallise or unmix.", "cell": "Number 3 of 4. One cell's values scatter about the glass's.", "atoms_in_the_cell": {"B": 20, "Fe": 75, "Zr": 5}, "structure": {"method": "A learned potential's quench, relaxed in r²SCAN by VASP.", "cubic_cell_side_angstrom": 10.348, "positions_angstrom": {"B": [[3.29, 1.76, 4.02], [5.39, 9.92, 5.43], [3.57, 8.76, 10.13], [6.73, 3.26, 5.83], [0.87, 9.97, 8.77], [8.65, 8.33, 5.78], [4.44, 6.63, 5.09], [5.0, 7.51, 2.23], [5.74, 9.07, 2.71], [1.99, 5.58, 2.3], [6.07, 1.87, 8.88], [9.05, 2.65, 8.72], [6.79, 0.28, 8.57], [2.13, 8.86, 1.01], [2.29, 9.03, 5.0], [8.47, 1.61, 3.63], [5.65, 2.02, 2.21], [1.21, 6.28, 5.35], [1.44, 1.72, 1.17], [4.27, 5.97, 10.27]], "Fe": [[5.1, 9.19, 8.64], [9.24, 9.74, 3.28], [8.27, 7.5, 7.83], [3.87, 9.23, 1.88], [10.12, 6.19, 9.14], [2.83, 4.92, 5.1], [6.03, 6.21, 8.68], [1.59, 8.08, 9.54], [2.21, 7.27, 3.7], [7.88, 1.5, 9.93], [4.57, 2.59, 5.55], [9.61, 6.47, 5.98], [4.0, 5.86, 3.16], [4.35, 5.61, 6.93], [2.0, 2.25, 5.55], [6.93, 9.03, 4.44], [4.99, 8.19, 6.55], [4.89, 0.58, 3.52], [2.83, 9.41, 7.86], [0.35, 5.6, 3.6], [9.83, 1.59, 1.86], [8.6, 5.56, 2.06], [6.95, 6.83, 5.96], [5.23, 0.7, 7.17], [4.24, 8.56, 4.19], [6.8, 1.11, 5.18], [0.73, 4.1, 1.22], [10.15, 2.16, 6.97], [4.31, 4.38, 9.19], [5.2, 2.81, 0.33], [0.23, 1.7, 9.79], [8.5, 9.96, 0.9], [7.14, 9.46, 6.86], [2.73, 7.47, 6.17], [8.12, 5.04, 4.58], [6.22, 6.88, 3.73], [7.96, 6.42, 10.14], [1.75, 3.16, 3.15], [0.07, 1.64, 4.39], [3.98, 1.77, 8.76], [2.05, 5.52, 9.9], [9.03, 4.02, 0.09], [3.44, 0.25, 5.59], [4.37, 3.37, 3.22], [1.47, 5.86, 7.42], [3.16, 7.06, 1.17], [8.64, 7.31, 3.83], [3.37, 4.43, 1.29], [0.58, 3.83, 8.65], [7.34, 7.99, 1.79], [5.55, 4.79, 4.95], [8.62, 2.77, 5.33], [6.96, 3.77, 9.42], [6.72, 2.98, 3.73], [5.38, 7.72, 0.2], [9.61, 8.51, 9.56], [7.58, 1.89, 7.37], [1.02, 10.27, 6.19], [7.16, 0.43, 2.67], [1.82, 1.41, 7.96], [7.3, 8.87, 9.49], [0.33, 8.28, 4.74], [9.4, 3.55, 3.13], [5.59, 3.46, 7.51], [0.36, 4.15, 5.53], [2.59, 0.27, 10.23], [2.72, 3.67, 7.43], [0.23, 8.3, 7.34], [9.13, 0.18, 8.27], [9.01, 0.14, 5.63], [2.42, 2.9, 10.07], [7.58, 2.58, 1.56], [3.52, 1.72, 1.72], [0.45, 10.03, 0.63], [3.59, 7.1, 8.69]], "Zr": [[8.35, 4.7, 7.41], [5.6, 0.18, 0.52], [1.79, 0.01, 3.07], [6.06, 5.15, 1.45], [0.18, 7.41, 1.59]]}}, "density": {"method": "The volume that VASP's r²SCAN gave after the learned potential's quench.", "known_error": "Against 31 measured amorphous metals it was 3% high on average, and its root-mean-square error in a change was 9%.", "g_per_cm3": 7.28}}